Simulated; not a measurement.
{"material": "amorphous Hf₅₆La₃₅Si₉ oxide", "nominal_atomic_percent": {"Hf": 19.82, "La": 12.39, "O": 64.6, "Si": 3.19}, "how_its_cells_were_made": "The learned potential PET-MAD-S 1.6 cooled 6 melts of about 98 atoms (starting temperature 4300 to 4500 K) at 95 to 99 K/ps, with its pressure corrected to DFT's, to 45% of their starting temperature, and then to 300 K in a few ps. VASP, in r²SCAN+rVV10 without spin, then relaxed each glass's atoms and volume at 0 K. Springs kept the hot anions from pairing. So fast a quench leaves more disorder than a real glass has, and the composition may really crystallise or unmix.", "cell": "Number 5 of 6. One cell's values scatter about the glass's.", "atoms_in_the_cell": {"Hf": 20, "La": 12, "O": 64, "Si": 3}, "structure": {"method": "A learned potential's quench, last relaxed in r²SCAN+rVV10 by our DFT code.", "cubic_cell_side_angstrom": 10.991, "positions_angstrom": {"Hf": [[8.12, 4.33, 4.39], [8.39, 1.16, 1.15], [1.62, 4.77, 8.52], [9.23, 0.66, 4.19], [5.32, 10.45, 8.47], [4.69, 8.14, 6.13], [2.24, 7.93, 1.66], [8.08, 8.91, 5.97], [5.07, 3.25, 3.23], [5.69, 6.8, 3.15], [5.13, 8.78, 0.72], [10.8, 9.94, 0.49], [0.59, 7.13, 6.0], [0.59, 1.71, 2.09], [3.36, 5.11, 5.73], [7.81, 1.45, 6.97], [2.99, 1.69, 8.16], [6.36, 2.66, 9.55], [5.28, 6.35, 9.13], [10.78, 10.52, 7.62]], "La": [[7.88, 4.55, 0.84], [0.44, 2.57, 6.03], [9.13, 5.51, 8.11], [3.45, 4.5, 0.43], [1.51, 10.05, 4.38], [3.33, 0.77, 0.59], [6.03, 10.28, 3.54], [9.4, 7.58, 2.99], [10.63, 2.39, 9.79], [8.29, 8.76, 9.77], [2.17, 8.28, 8.9], [0.93, 4.85, 3.17]], "O": [[1.32, 5.17, 5.65], [3.12, 5.91, 9.25], [3.3, 10.62, 8.72], [6.6, 8.32, 2.05], [7.62, 0.75, 2.94], [4.49, 8.1, 8.19], [7.15, 6.86, 8.7], [2.81, 7.2, 6.33], [10.73, 2.3, 3.81], [0.11, 9.64, 9.44], [4.05, 8.14, 2.59], [3.29, 4.04, 4.08], [6.95, 2.26, 0.38], [2.18, 3.01, 9.57], [0.81, 7.55, 0.04], [10.87, 3.85, 7.85], [6.68, 3.17, 7.49], [4.81, 1.33, 4.28], [3.12, 9.0, 0.18], [6.91, 0.79, 8.65], [4.82, 1.0, 6.95], [7.62, 5.22, 6.22], [5.16, 5.09, 2.27], [4.66, 6.48, 4.85], [9.16, 0.1, 10.67], [10.25, 5.82, 1.49], [2.53, 1.09, 5.87], [10.05, 0.22, 2.29], [6.06, 9.57, 10.11], [0.93, 9.08, 6.72], [4.03, 9.98, 5.3], [0.87, 0.74, 0.27], [1.57, 3.29, 1.52], [9.87, 5.08, 4.23], [8.97, 9.61, 7.65], [6.43, 8.19, 4.84], [7.19, 3.4, 2.85], [8.63, 2.49, 5.35], [5.8, 3.89, 5.13], [0.51, 4.97, 10.29], [10.74, 0.21, 5.56], [9.41, 6.58, 10.17], [7.67, 0.04, 5.59], [4.56, 1.71, 9.56], [2.3, 6.0, 1.74], [7.57, 6.01, 3.21], [8.99, 9.52, 4.24], [4.32, 2.6, 1.55], [0.88, 9.29, 2.12], [5.06, 5.32, 7.21], [9.53, 7.42, 6.02], [2.09, 0.66, 2.83], [6.23, 9.37, 7.03], [9.3, 8.71, 0.92], [2.8, 3.6, 7.13], [8.38, 3.71, 9.62], [0.84, 7.52, 4.02], [5.11, 6.89, 0.03], [1.06, 1.11, 8.06], [5.63, 4.47, 9.98], [9.57, 1.32, 7.76], [0.56, 6.51, 8.0], [9.65, 2.67, 1.09], [5.06, 10.64, 1.52]], "Si": [[10.79, 6.26, 0.0], [4.06, 0.69, 5.55], [6.25, 4.43, 6.56]]}}, "density": {"method": "The volume that VASP's r²SCAN+rVV10 gave after the learned potential's quench.", "known_error": "It was 4% from the measured density (root mean square) in 45 oxide glasses and dense films.", "g_per_cm3": 7.94}, "thermal_conductivity": {"method": "Calculated by the harmonic theory of Allen and Feldman, in r²SCAN+rVV10 without spin, by our plane-wave PAW DFT code. That relaxed the cell's atoms again at its volume, to 0.003 eV/Å, and found its force constants by perturbation theory, at 500 eV and Γ. They were interpolated to 4×4×4 wavevectors, with the long-ranged forces of the Born charges. A mode's diffusivity sums its couplings to the others by the heat flux, and we gave that sum's delta function a Gaussian's standard deviation of 1 meV, which is four spacings of the lower half of the modes. The modes have Bose–Einstein statistics, and the structure is frozen at every temperature. Anharmonicity, the long free paths of sound waves, any electrons' heat and a film's interfaces are left out.", "known_error": "It usually reads low, and it failed its check on films. For about 55 bulk oxide glasses at room temperature, it gave a median 0.8 of the measured value, and 0.65 to 1.1 for eight in ten. About a quarter of those were measured as diffusivities, which we multiplied by our own heat capacities. For 19 oxide and nitride films the median was 0.8 too, but that range was 0.5 to 1.6, and it predicted the changes between one laboratory's films no better than assuming none. In–Zn and In–Ga–Zn oxides read 0.45 to 0.75, and no oxide of Hf or Zr could be checked. Other temperatures are nearly unchecked, and the cold values can be much lower still, as Si₃N₄'s was at 100 K.", "cautions": ["Some of these results are doubtful; see the notes after them."], "at_300_k_w_per_m_k": 0.766, "along_x_y_and_z_at_300_k_w_per_m_k": [0.732, 0.784, 0.783], "by_temperature_w_per_m_k": {"100 K": 0.419, "150 K": 0.555, "200 K": 0.652, "250 K": 0.719, "300 K": 0.766, "400 K": 0.824, "500 K": 0.856, "600 K": 0.874}, "notes_on_the_results": {"cautions": ["In this cell, some interpolated modes away from Γ are imaginary, and are left out."]}}, "dielectric_response": {"method": "Perturbation theory in r²SCAN+rVV10 by our DFT code, on a shifted 2×2×2 mesh, with the ions' part from the harmonic modes at Γ. One soft mode can dominate that part in a cell.", "known_error": "These weren't themselves checked against measurements. In 356 oxide cells both constants were a median 2% above those of a method in VASP, whose static constant erred by about 25% against measured oxides. That one was 1.6 to 1.8 times too high for five of nine films with much La or Zr, and only 0.4 to 0.6 of the four highest measured constants, those of Nb₂O₅, SrTa₂O₆, LaLuO₃ and a bismuth borate.", "electronic_dielectric_constant": 4.23, "static_dielectric_constant": 27.3, "mean_born_charges_e": {"Hf": 4.89, "La": 4.24, "O": -2.48, "Si": 3.4}}, "run_times": ["r²SCAN+rVV10 relaxation, perturbation theory with a field and Allen–Feldman sums in our DFT code (99 atoms): 740 s on 16 vCPUs (AMD EPYC)."]}